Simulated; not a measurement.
{"film": "amorphous Al₂O₃", "gas": "Ar", "method": "Plane-wave PAW DFT in VASP 6.6.1, at Γ, in fixed periodic cells with one neutral molecule or atom of the gas. The learned potential PET-MAD-S 1.6, with D3, proposed the sites and paths, and chose the optimiser's steps. Any structure here was then relaxed on r²SCAN+rVV10's own forces, with a cutoff of 400 eV and VASP's standard PAW datasets for most non-metals. Those settings also gave the vibrations, and leave multiple bonds such as N₂'s about 1% too long. Energies are single points at those structures, with more accurate datasets and a cutoff of 600 eV, in r²SCAN+rVV10, rev-vdW-DF2, PBE0-D3(BJ) and r²SCAN. The last lacks long-range dispersion, and any of them may prefer another site or path than the first's. Spin is assumed to be absent. Energies have no zero-point or thermal term, unless they say so.", "cells": "The film is modelled by 6 periodic cells, with no surface, which were chosen from 8 for a low energy and a wide gap. First the learned potential PET-MAD-S 1.6 quenched them from the melt at a median of about 60 K/ps, with springs to keep hot anions from pairing. r²SCAN, in an earlier build of our DFT code, then aged each by keeping whichever of over 100 local disturbances lowered it, and r²SCAN+rVV10 relaxed it to zero stress. This case tried 5 of them, with their atoms relaxed again in VASP.", "check_against_measurements": "This case has no verdict of its own. r²SCAN+rVV10's medians, with zero-point energy, were compared with measurements by marks that were set beforehand. Plain, melt-quenched amorphous SiO₂ passes, against silica glass. For He, Ne, H₂, O₂, Ar and N₂ the barriers to diffusion are off by 0.11 eV (14%) on average, and the permeabilities, at 200 to 1,000 °C, by a factor of 5. With Kr too, the permeabilities' activation energies are off by 0.16 eV (19%). Ar's barriers are too high, and O₂'s and N₂'s too low. SiO₂ of ordinary density that was built by bond switching is too open: its permeabilities are about 30 times too high, and their activation energies just miss their mark of 25%. A looser set of four barriers to diffusion, whose real films may differ from these cells, is off by 44%, and misses its mark of 35%. He's in amorphous ZrSiO₄ is within 1%, and water's is too low by under 10% in SiO₂ and by about a quarter in porous SiCOH, but H₂'s in hydrogenated carbon is six times too high. Against membranes that probably have pores or defects, with no mark, the activation energies of He and H₂ in SiC:H are six to eight times too high, and in the most methylated SiCOH, He's is about 20% too high and CO₂'s a third of the measured one. So a deposited film may pass a gas far more easily than these cells do.", "known_errors": "These are of the barrier to permeation in r²SCAN+rVV10, with percentages of the values' mean size. A case's cells scatter by 0.42 eV (37%) on average, as a standard deviation, so a median of five is itself rough. In cells of 22 films, nearly all of light elements, eight k-points or single points in a second code (our DFT code) each moved it by under 0.01 eV (under 1%) on average. Relaxing at the final settings moved it by 0.02 eV (1%), mostly through one cell that fell by a fifth. In the learned potential, eight copies of the cell with one molecule lowered it by 0.04 eV (3%) on average, and by up to 0.12 eV, in the 20 that converged. A harder search from another seed gave the same value, to 0.03 eV, in 24 of 28 cells, a lower one in two, a higher one in one, and no path in one. ", "film_alone": {"atoms_in_a_cell": {"Al": 44, "O": 66}, "density_g_per_cm3": 3.18, "median_gap_at_Γ_eV": {"r²SCAN+rVV10": 4.31, "rev-vdW-DF2": 3.71, "PBE0-D3(BJ)": 6.23, "r²SCAN": 4.39}}, "definitions": "A cell's path is the lowest that was found on which the gas can go on without end, in any one direction, through the periodic film. A window is a narrow place between two voids, and a top is a maximum of the energy along a path. The barrier to permeation is the highest top's energy minus the free gas's, and is negative where the whole path lies below that. The barrier to diffusion is that top's energy minus the cell's lowest site's, for a gas that has come to equilibrium among the sites. The gas has to stay whole, with no new covalent bond, though it may bind to a metal's ion, and H₂O, NH₃, HF and H₂ to any cation. Nothing here includes pinholes, cracks, grain boundaries, pores wider than a cell or transport after a reaction, any of which can carry far more in a real film. The potential searched the windows, dropping any hop in which the gas reacts, and it alone shows that a path joins up. DFT converged those of its tops that could be the highest, and their rivals, and then relaxed to both sides of the highest. A ring is a loop of the film's bonds at that top. The gas is followed in straight lines from the top to the minima on both sides, and may cross the smallest ring well before or after the top, which counts only if that ring is still whole. A larger ring is also named if one was found around the gas at the top. A top's lowest vibration is taken for the one along the path, and is left out. The gas's vibrations are harmonic, with the film held. One whose force constant is negative or under 0.05 eV/Å² is listed as soft, and is raised to that wherever it's used. The film's strain energy is that of its atoms as they stand, with the gas taken away, minus the relaxed film's. Two of the film's atoms count as bonded up to 0.33 Å beyond their covalent radii's sum, but not a metal to a metal, Si or Ge, nor two cations that only share an edge. A bond is listed as broken or made only if their distance also changes by more than 0.5 Å.", "cells_with_a_value": 5, "doubts": ["Some of these results are doubtful; see the notes after them."], "median_barrier_to_permeation_eV": {"r²SCAN+rVV10": 4.88, "rev-vdW-DF2": 4.74, "PBE0-D3(BJ)": 4.92, "r²SCAN": 5.22}, "methods_with_dispersion_agree_on_that": {"on_the_sign": true, "spread_eV": 0.18, "as_a_percent_of_r²SCAN+rVV10's": 4}, "median_barrier_to_diffusion_eV": {"r²SCAN+rVV10": 3.79, "rev-vdW-DF2": 3.49, "PBE0-D3(BJ)": 3.79, "r²SCAN": 3.81}, "r²SCAN+rVV10's_medians_with_the_gas's_zero-point_energy_eV": {"permeation": 4.92, "diffusion": 3.79}, "rough_permeability": {"about": "By transition-state theory at each cell's highest top alone: (kT/h) × (q_top/q_gas) × exp(−E/kT) × L²/(3V) ÷ RT. E is the barrier to permeation with no zero-point energy, L the path's repeat and V the cell's volume. q_top is the partition function of the gas's vibrations there, less the lowest, and q_gas the free ideal gas's in a unit volume, both from the bottoms of their wells. Every method takes r²SCAN+rVV10's vibrations. For a dilute gas, the flux through a film is this times the difference in pressure, divided by the thickness. It leaves out other paths and tops, tunnelling, the film's own motion and any change in the film on heating. It's therefore uncertain by a power of ten at best, and by many where the barrier is high, the film is cold or the cells differ.", "median_log10_of_mol_per_m_s_Pa": {"25 °C": {"r²SCAN+rVV10": -97.4, "rev-vdW-DF2": -94.9, "PBE0-D3(BJ)": -98.0, "r²SCAN": -103.1}, "200 °C": {"r²SCAN+rVV10": -66.7, "rev-vdW-DF2": -65.1, "PBE0-D3(BJ)": -67.1, "r²SCAN": -70.3}, "400 °C": {"r²SCAN+rVV10": -51.2, "rev-vdW-DF2": -50.0, "PBE0-D3(BJ)": -51.4, "r²SCAN": -53.7}}, "r²SCAN+rVV10's_in_each_cell": {"25 °C": [-97.4, -94.0, -100.9, -106.3, -91.0], "200 °C": [-66.7, -64.6, -68.7, -72.4, -62.5], "400 °C": [-51.2, -49.6, -52.5, -55.2, -48.1]}}, "by_cell": {"cell 1": {"search": "The potential tried 71 windows and relaxed 36 hops among 31 sites, in 19,510 force calls. The path repeats after 10.5 Å. DFT was run at 5 of its 7 tops, and at 2 of rival paths.", "highest_top": {"energy_above_the_free_gas_eV": {"r²SCAN+rVV10": 4.88, "rev-vdW-DF2": 4.68, "PBE0-D3(BJ)": 4.92, "r²SCAN": 5.22}, "r²SCAN+rVV10": {"it_is": "a converged saddle", "zero-point_energy_above_the_free_gas's_eV": 0.04, "gas's_wavenumbers_per_cm": [260, 310], "nearest_contacts_Å": "Ar···Al 2.46, Ar···O 2.50, Ar···O 2.54, Ar···O 2.63, Ar···O 2.64, Ar···O 2.69", "gas's_Bader_charge": -0.07, "from_its_centre_to_the_untouched_film's_nearest_atom_Å": 1.9, "film's_largest_move_Å": "Al 1.53", "film's_strain_energy_eV": 3.02, "part_of_that_which_stays_once_the_film_is_relaxed_without_the_gas_eV": 2.25, "film's_bonds_changed": {"broken": {"Al–O": 4}, "made": {"Al–O": 5}}, "film's_atoms_within_4_Å_of_that_centre": "Al -1.64 1.83 -0.13; O -2.06 0.52 -1.31; O 2.30 -1.03 -0.30; O 1.42 0.86 2.04; O -1.58 1.36 1.61; O -0.23 -1.82 -1.97; Al 1.99 -0.94 1.73; Al 1.12 -2.44 -0.83; O 0.20 -2.80 0.72; O 0.40 2.84 0.76; Al -0.07 1.73 2.46; Al -1.93 -1.31 -1.91; O 1.99 1.75 -1.53; Al 2.60 0.09 -1.72; O 0.46 -1.32 2.80; Al 1.89 2.83 -0.18; Al -0.76 -2.60 2.38; O 1.71 -0.57 -3.13; O -2.67 -2.51 -0.75; O -3.67 -0.45 0.79; O -1.71 3.45 -0.73; Al -3.83 0.41 -0.82; Al -3.35 0.99 1.88; O -3.47 1.96 0.24"}}, "barrier_to_diffusion_eV": {"r²SCAN+rVV10": 3.79, "rev-vdW-DF2": 3.49, "PBE0-D3(BJ)": 3.79, "r²SCAN": 3.81}, "the_step_across_that_top_in_r²SCAN+rVV10": {"gas's_move_Å": 2.6, "film's_largest_move_Å": 0.8, "smallest_ring_found_that_the_gas_passes_through": "Al₅O₅", "top_above_the_minima_on_its_two_sides,_at_the_relaxations'_settings_eV": [1.27, 0.28]}}, "cell 2": {"search": "The potential tried 71 windows and relaxed 99 hops among 55 sites, in 36,235 force calls. The path repeats after 10.5 Å. DFT was run at 3 of its 7 tops, and at 0 of rival paths.", "highest_top": {"energy_above_the_free_gas_eV": {"r²SCAN+rVV10": 4.69, "rev-vdW-DF2": 4.74, "PBE0-D3(BJ)": 4.65, "r²SCAN": 5.0}, "r²SCAN+rVV10": {"it_is": "a converged saddle", "zero-point_energy_above_the_free_gas's_eV": 0.03, "gas's_wavenumbers_per_cm": [220, 320], "nearest_contacts_Å": "Ar···Al 2.37, Ar···O 2.46, Ar···O 2.48, Ar···O 2.49, Ar···Al 2.71, Ar···Al 2.75", "gas's_Bader_charge": -0.09, "from_its_centre_to_the_untouched_film's_nearest_atom_Å": 2.03, "film's_largest_move_Å": "Al 0.94", "film's_strain_energy_eV": 2.43, "part_of_that_which_stays_once_the_film_is_relaxed_without_the_gas_eV": 0.14, "film's_bonds_changed": {"broken": {"Al–O": 3}, "made": {"Al–O": 1}}, "film's_atoms_within_4_Å_of_that_centre": "Al 1.32 1.92 0.43; O 0.16 2.28 -0.91; O 0.27 -1.92 -1.54; O -1.51 -0.96 1.74; Al 1.66 -2.12 -0.31; Al -1.55 -1.88 -1.27; O 1.82 0.98 1.82; O 1.25 -1.98 1.44; Al -0.02 -1.19 2.58; O -2.39 1.52 0.53; O -2.73 -0.68 -0.71; O 2.79 1.14 -0.38; Al -2.94 -0.18 1.07; Al -1.46 2.80 -0.24; O 1.49 0.38 -2.81; Al 0.34 1.83 -2.64; O 2.90 -1.28 -1.33; O -1.65 -3.10 -0.01; O -0.83 2.81 1.96; Al 0.97 -1.38 -3.13; Al 3.11 0.47 -2.02; O 0.39 -0.07 3.82; Al -2.12 -2.73 1.71; O -1.09 1.33 -3.51; Al 1.30 1.51 3.46"}}, "barrier_to_diffusion_eV": {"r²SCAN+rVV10": 2.97, "rev-vdW-DF2": 2.85, "PBE0-D3(BJ)": 2.94, "r²SCAN": 2.98}, "the_step_across_that_top_in_r²SCAN+rVV10": {"gas's_move_Å": 0.5, "film's_largest_move_Å": 0.9, "top_above_the_minima_on_its_two_sides,_at_the_relaxations'_settings_eV": [0.64, 0.0]}}, "cell 3": {"search": "The potential tried 74 windows and relaxed 108 hops among 58 sites, in 53,966 force calls. The path repeats after 17.9 Å. DFT was run at 3 of its 9 tops, and at 7 of rival paths.", "highest_top": {"energy_above_the_free_gas_eV": {"r²SCAN+rVV10": 5.11, "rev-vdW-DF2": 5.18, "PBE0-D3(BJ)": 5.01, "r²SCAN": 5.41}, "r²SCAN+rVV10": {"it_is": "a converged saddle", "zero-point_energy_above_the_free_gas's_eV": 0.04, "gas's_wavenumbers_per_cm": [280, 340], "nearest_contacts_Å": "Ar···O 2.41, Ar···O 2.42, Ar···Al 2.43, Ar···O 2.48, Ar···O 2.48, Ar···Al 2.57", "gas's_Bader_charge": -0.09, "from_its_centre_to_the_untouched_film's_nearest_atom_Å": 1.87, "film's_largest_move_Å": "O 0.86", "film's_strain_energy_eV": 2.19, "part_of_that_which_stays_once_the_film_is_relaxed_without_the_gas_eV": 0.27, "film's_bonds_changed": {"broken": {"Al–O": 3}, "made": {"Al–O": 3}}, "film's_atoms_within_4_Å_of_that_centre": "O -1.31 2.02 -0.07; O -1.59 -1.71 -0.61; Al 0.39 2.18 1.00; O 1.70 -1.75 -0.43; O 1.94 1.19 0.99; Al 2.55 -0.17 -0.19; Al -0.02 -2.46 -1.10; O -1.37 0.58 2.27; O -0.02 -1.34 -2.49; Al -2.50 1.08 0.91; Al -1.77 -0.77 -2.19; O 2.47 0.27 -2.03; O 0.79 3.35 -0.25; Al -1.06 -0.85 3.18; O 0.70 -1.12 3.25; Al -2.85 -2.00 0.61; Al 1.54 -0.86 -3.11; O -3.21 0.22 -1.64; Al -0.84 3.44 -0.99; O -1.51 0.67 -3.32; O -3.67 -0.25 0.77; O -2.30 -1.84 2.39; O -0.12 2.86 2.52; O -0.21 -3.51 1.69"}}, "barrier_to_diffusion_eV": {"r²SCAN+rVV10": 4.35, "rev-vdW-DF2": 4.23, "PBE0-D3(BJ)": 4.24, "r²SCAN": 4.36}, "the_step_across_that_top_in_r²SCAN+rVV10": {"gas's_move_Å": 4.9, "film's_largest_move_Å": 0.8, "smallest_ring_found_that_the_gas_passes_through": "Al₅O₅", "top_above_the_minima_on_its_two_sides,_at_the_relaxations'_settings_eV": [1.02, 4.1]}}, "cell 4": {"search": "The potential tried 70 windows and relaxed 126 hops among 46 sites, in 51,849 force calls. The path repeats after 10.4 Å. DFT was run at 3 of its 7 tops, and at 3 of rival paths.", "highest_top": {"energy_above_the_free_gas_eV": {"r²SCAN+rVV10": 5.41, "rev-vdW-DF2": 5.44, "PBE0-D3(BJ)": 5.36, "r²SCAN": 5.71}, "r²SCAN+rVV10": {"it_is": "a converged saddle", "zero-point_energy_above_the_free_gas's_eV": 0.04, "gas's_wavenumbers_per_cm": [270, 350], "nearest_contacts_Å": "Ar···Al 2.22, Ar···O 2.44, Ar···O 2.52, Ar···O 2.55, Ar···O 2.59, Ar···Al 2.60", "gas's_Bader_charge": -0.06, "from_its_centre_to_the_untouched_film's_nearest_atom_Å": 0.88, "film's_largest_move_Å": "O 1.66", "film's_strain_energy_eV": 3.81, "film's_bonds_changed": {"broken": {"Al–O": 3}, "made": {"Al–O": 6}}, "film's_atoms_within_4_Å_of_that_centre": "Al 0.72 1.65 -1.30; O -0.38 -2.39 -0.30; O -0.82 0.81 2.25; O 1.08 -1.23 1.95; O 0.02 2.59 -0.01; Al -0.90 -0.98 -2.23; O -0.13 0.87 -2.61; O 0.90 -1.49 -2.42; O -2.49 -0.33 -1.71; Al 0.05 -2.67 1.48; O 2.37 1.08 -1.62; Al 0.88 0.27 2.97; Al 1.31 -2.69 -1.02; Al -0.33 2.55 1.90; O 2.85 -1.68 -0.94; O 1.27 1.97 2.59; Al -1.60 -0.42 3.22; O -2.82 -1.12 2.03; Al 2.61 -0.67 -2.54; Al -1.24 3.58 -0.84; O -1.59 -2.72 -2.37; O 1.46 -3.62 0.56; O -1.07 -2.24 3.08"}}, "barrier_to_diffusion_eV": {"r²SCAN+rVV10": 4.73, "rev-vdW-DF2": 4.6, "PBE0-D3(BJ)": 4.65, "r²SCAN": 4.72}, "the_step_across_that_top_in_r²SCAN+rVV10": {"gas's_move_Å": 5.5, "film's_largest_move_Å": 0.3, "smallest_ring_found_that_the_gas_passes_through": "Al₆O₆", "top_above_the_minima_on_its_two_sides,_at_the_relaxations'_settings_eV": [3.58, 4.74]}}, "cell 5": {"search": "The potential tried 71 windows and relaxed 99 hops among 47 sites, in 48,344 force calls. The path repeats after 14.9 Å. DFT was run at 2 of its 13 tops, and at 1 of rival paths.", "highest_top": {"energy_above_the_free_gas_eV": {"r²SCAN+rVV10": 4.54, "rev-vdW-DF2": 4.63, "PBE0-D3(BJ)": 4.43, "r²SCAN": 4.83}, "r²SCAN+rVV10": {"it_is": "a converged saddle", "zero-point_energy_above_the_free_gas's_eV": 0.03, "gas's_wavenumbers_per_cm": [170, 300], "nearest_contacts_Å": "Ar···Al 2.45, Ar···O 2.50, Ar···O 2.56, Ar···O 2.63, Ar···O 2.73, Ar···Al 2.75", "gas's_Bader_charge": -0.06, "from_its_centre_to_the_untouched_film's_nearest_atom_Å": 1.42, "film's_largest_move_Å": "O 1.29", "film's_strain_energy_eV": 3.13, "part_of_that_which_stays_once_the_film_is_relaxed_without_the_gas_eV": 0.17, "film's_bonds_changed": {"broken": {"Al–O": 2}, "made": {"Al–O": 4}}, "film's_atoms_within_4_Å_of_that_centre": "Al 2.15 1.03 -0.57; O -2.30 0.75 -0.64; O 2.41 -0.64 -0.57; O -1.41 -0.81 2.06; O 1.29 2.40 0.13; Al -2.64 -0.46 0.62; O 0.39 -2.83 0.55; Al 1.98 -2.17 0.08; Al -1.75 1.65 -2.02; Al -1.09 -2.55 1.63; O -0.94 -2.52 -2.06; O 1.95 1.74 -2.26; O -0.50 2.80 -2.01; O -2.67 -2.20 0.56; O 2.47 -1.72 1.81; O -3.10 0.91 1.66; O 0.48 -0.56 -3.56; Al 0.51 -2.27 -2.87; Al -3.02 2.13 0.26; O 2.08 0.95 2.94; O 1.87 -2.71 -1.87; Al 1.07 3.50 -1.51; Al 0.45 0.80 3.87; O -0.22 2.39 3.18"}}, "barrier_to_diffusion_eV": {"r²SCAN+rVV10": 3.19, "rev-vdW-DF2": 3.16, "PBE0-D3(BJ)": 3.04, "r²SCAN": 3.17}, "the_step_across_that_top_in_r²SCAN+rVV10": {"gas's_move_Å": 2.7, "film's_largest_move_Å": 1.4, "smallest_ring_found_that_the_gas_passes_through": "Al₆O₆", "top_above_the_minima_on_its_two_sides,_at_the_relaxations'_settings_eV": [1.34, 1.17]}}}, "notes_on_the_results": {"doubts": ["Across cell 2's highest top the gas's centre moves only 0.5 Å, so there it only turns or shifts, and a lower path may avoid that.", "The search in cell 4 stopped at its limit, so a lower path is more likely to have been missed there.", "At cell 5's lowest site, the film has settled 0.35 eV below its first form, even with the gas taken out, so that energy counts from the settled film."]}, "run_times": ["r²SCAN+rVV10 relaxation and vibrations of the free gas, in VASP (1 atoms): 98 s on 16 vCPUs (Intel Xeon).", "single points in r²SCAN+rVV10, then rev-vdW-DF2, then r²SCAN, then PBE0-D3(BJ), in VASP, 17 runs (1 to 111 atoms): 177 to 1,920 s each on 16 vCPUs (AMD EPYC, Intel Xeon).", "r²SCAN+rVV10 relaxation of the film alone, in VASP, 12 runs (110 atoms): 95 to 815 s each on 16 vCPUs (AMD EPYC, Intel Xeon).", "the search for sites and paths with the learned potential PET-MAD-S 1.6, 5 runs (111 atoms): 2,823 to 10,495 s each on 16 vCPUs (AMD EPYC, Intel Xeon).", "r²SCAN+rVV10 relaxation of the gas at a site, in VASP, 11 runs (111 atoms): 97 to 340 s each on 16 vCPUs (AMD EPYC, Intel Xeon).", "r²SCAN+rVV10 search for the saddle at a top, in VASP, 29 runs (111 atoms): 245 to 1,599 s each on 16 vCPUs (AMD EPYC, Intel Xeon).", "r²SCAN+rVV10 relaxations from both sides of the highest top, in VASP, 5 runs (111 atoms): 638 to 1,874 s each on 16 vCPUs (AMD EPYC, Intel Xeon).", "single points in r²SCAN+rVV10, in VASP, 10 runs (110 atoms): 165 to 312 s each on 16 vCPUs (AMD EPYC, Intel Xeon).", "r²SCAN+rVV10 vibrations of the gas in the held film, in VASP, 10 runs (111 atoms): 284 to 529 s each on 16 vCPUs (AMD EPYC)."]}